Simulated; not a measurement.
{"formula": "RbTl3Ce2S6", "space_group": "C2/m", "property": "effective masses", "method": {"name": "r²SCAN+rVV10 without spin–orbit coupling or phonons, as the bare bands' conductivity masses, averaged over each edge's carriers at 300 K", "program": "The DFT code and BoltzTraP2 26.3.1"}, "notes": ["A carrier's mass is the harmonic mean over directions.", "The distance to the next band is the least at one k-point, among the states within 0.1 eV of the edge.", "Spin–orbit coupling on its heavy atoms can change the masses markedly.", "Values are capped at 50 mₑ. A heavier mass is only rough, and the interpolation's noise can make it far too light.", "Coordinates of k are in the reciprocal axes of the conventional cell.", "The remaining notes are on the crystal's structure and ground state.", "r²SCAN leaves the 4f electron of trivalent Ce at the Fermi level, which can make an insulator a metal. A partly filled 4f shell has several states in r²SCAN, and a calculation can end in one that is up to 0.1 eV per atom above the lowest.", "With spin–orbit coupling a gap in r²SCAN+rVV10 is usually too narrow, so it needn't be nearer the real one than the gap without."], "caution": "Some of these results are doubtful; see the notes after them.", "structure": {"cell": {"a": 19.111, "b": 4.176, "c": 8.757, "beta": 102.35}, "sites": [["Rb", "2a", 0, 0, 0], ["Tl", "2c", 0, 0, 0.5], ["Tl", "4i", 0.3422, 0, 0.172], ["Ce", "4i", 0.3269, 0, 0.6675], ["S", "4i", 0.1781, 0, 0.5543], ["S", "4i", 0.1845, 0, 0.1318], ["S", "4i", 0.4622, 0, 0.7195]], "relaxed_in": "r²SCAN+rVV10", "starting_structure": "a calculated one from the Alexandria database"}, "values": {"electron_mass_mₑ": 20, "electron_masses_by_direction_mₑ": {"along b": 8.8, "along c": 27, "normal to the bc plane": "over 50"}, "electron_density_of_states_mass_mₑ": 24, "effective_density_of_conduction_states_at_300_K_per_cm3": 3e+21, "conduction_bottom_at": "near k = (0, 0.44, 0)", "distance_to_the_next_conduction_band_eV": 0.0, "hole_mass_mₑ": 3.2, "hole_masses_by_direction_mₑ": {"along b": 2.2, "at 5° from c": 2.6, "at 5° from the normal to the bc plane": 11}, "hole_density_of_states_mass_mₑ": 4.0, "effective_density_of_valence_states_at_300_K_per_cm3": 2e+20, "valence_top_at": "zone-boundary point k = (0, 0, 0.5)", "distance_to_the_next_valence_band_eV": 0.59}, "ground_state": {"method": "r²SCAN+rVV10", "program": "dft", "energy_above_hull_meV_per_atom": 65, "magnetic_order": "none"}, "notes_on_the_results": {"notes": ["Electrons, whose edge lies at a point near k = (0, 0.44, 0): 8.85 mₑ along b, 27.2 along c and 2400 normal to the bc plane, with a harmonic mean of 20.0. Their density-of-states mass, with all bands and valleys, is 24.0 mₑ. At the edge's own wavevector, the next band lies 0.02 eV higher. Among the states within 0.1 eV of the edge, that vertical distance falls to zero.", "HSE06 puts the conduction bottom at zone-boundary point k = (0.5, 0.5, 0), so the electrons' masses may differ from these.", "The gap of these bands, 0.49 eV, is well under HSE06's with spin–orbit coupling, 1.13, so their edges may be other states than the real ones, or have other shapes.", "The conduction band may be cerium's 4f, which r²SCAN misplaces.", "The remaining notes are on the crystal's structure and ground state.", "In r²SCAN+rVV10, a gap as narrow as this crystal's is often half the real one, or less.", "Its Ce comes out tetravalent, with no moment, which is doubtful in a compound without N, O, F or Cl: in our tests Ce was trivalent in all 30 such compounds that had a gap and a measured structure, though most of their formulas ask for that. So the real crystal, if it exists, may have moments on Ce, and then a narrower gap or none, whatever the method's usual error."], "on_the_method": {"known_error": "We have no test on bands as narrow as its electrons' and holes', whose masses depend strongly on the functional, and whose real carriers often hop as small polarons."}}, "run_times": {"this_property": ["r²SCAN+rVV10 single point with band energies, 5 runs (12 atoms, 80 k-points): from 12 s (bands at 50 k-points) to 44 s (bands at 320 k-points) on 16 vCPUs (Intel Xeon), summing to 2.4 min.", "r²SCAN+rVV10 single point with band energies (12 atoms, 80 k-points, bands at 1 k-point): 24 s on 4 vCPUs (Intel Xeon).", "BoltzTraP2, band interpolation and Boltzmann transport (12 atoms, 12 bands, 487 irreducible k-points): 7 s on 4 vCPUs (AMD EPYC).", "Together these used 41 vCPU-minutes."]}}